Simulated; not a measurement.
{"formula": "CsDyCdTe3", "space_group": "Cmcm", "property": "lattice thermal conductivity", "of": {"temperature_K": 300}, "method": {"name": "the phonons' Boltzmann equation with three-phonon, four-phonon and isotope scattering, and wave-like tunnelling between branches, on forces from r²SCAN+rVV10", "program": "Our DFT code, phono3py 4.13 and FourPhonon 1.3, with our own scripts for the force constants", "known_error": "In our test of r²SCAN near 300 K on 44 crystals that are bonded in three dimensions, it lay typically 13% above single crystals' measured values and 50% above polycrystals', and one in ten was off by a factor of 2."}, "notes": ["The crystal is taken as perfectly ordered, and any mixing of its elements on one kind of site, as in a solid solution, would usually lower the conductivity, and greatly if their masses differ widely.", "The conductivity is a mean over directions, for the perfect lattice as it is at 0 K, whether or not that survives to this temperature.", "The force constants were fitted to the forces in 118 randomly displaced supercells, with Born charges found by perturbation theory in our DFT code with r²SCAN.", "The strongest bonds set the cubic forces' share, which says little of a loosely held atom.", "The carriers' medians are weighted by the heat that each mode carries, and that of the free path needn't be the product of the other two. These medians follow whichever modes still carry the heat, so more scattering can raise them.", "The carriers' speed along a direction is only its part that way, and the figures that name no direction are of the mean.", "Branches are counted from the lowest at each wavevector.", "The phonons' mesh has 750 wavevectors, and a listed mode's share of the heat is that of all its equivalent wavevectors together. The modes nearest Γ also stand for the longer waves that the mesh misses, so their shares, and those of the lowest frequencies, depend on the mesh.", "Tunnelling between branches is in the conductivity, and is left out of the shares of the heat and of the medians.", "The 4f levels of Dy, which scatter phonons and hold heat in a real crystal, are left out.", "An element's sites are numbered in the order in which the structure lists them.", "Wavevectors q are in the reciprocal axes of the conventional cell. After ≡ comes the shortest equivalent one.", "Our tests of these vibrations against measurement had no crystal with a partly filled 4f shell in the core.", "The values leave out spin–orbit coupling.", "The remaining notes are on the crystal's structure and ground state.", "Dy is calculated as trivalent, with its 4f electrons held in the core, so their moment and levels are left out. Its PAW file is pslibrary's, regenerated with an added f projector that was set by agreement with VASP.", "The gap in r²SCAN+rVV10 is typically 20 to 30% too narrow, by our tests.", "With spin–orbit coupling a gap in r²SCAN+rVV10 is usually too narrow, so it needn't be nearer the real one than the gap without.", "The ground state's values with spin–orbit coupling are our DFT code's without it, plus the changes that VASP finds in r²SCAN, since our DFT code can't add it with our PAW files that hold 4f electrons in the core."], "caution": "The crystal's structure or ground state is in some doubt; see the notes after the results.", "values": {"conductivity_W_per_m_K": 1.1, "conductivity_by_axis_W_per_m_K": {"a": 1.6, "b": 0.46, "c": 1.1}, "isotopically_pure_conductivity_W_per_m_K": 1.1, "conductivity_in_100_nm_grains_W_per_m_K": 0.85, "conductivity_by_axis_within_one_100_nm_grain_W_per_m_K": {"a": 1.3, "b": 0.37, "c": 0.93}, "frequency_below_which_heat_is_carried_in_100_nm_grains_cm-1": {"50%": 34, "90%": 86}, "percent_of_heat_by_the_lowest_three_branches_in_100_nm_grains": 49, "lattice_thermal_diffusivity_mm2_per_s": 0.95, "isochoric_heat_capacity_MJ_per_m3_K": 1.11, "heat_carriers": {"median_free_path_nm": 16, "median_speed_km_per_s": 1.3, "median_lifetime_ps": 12, "percent_of_heat_capacity_that_carries_half_the_heat": 2.4}, "heat_carriers_along_the_best_direction": {"median_speed_km_per_s": 1.1, "median_lifetime_ps": 12, "percent_of_heat_capacity_that_carries_half_the_heat": 1.6}, "heat_carriers_along_the_worst_direction": {"median_speed_km_per_s": 0.7, "median_lifetime_ps": 15, "percent_of_heat_capacity_that_carries_half_the_heat": 0.75}, "frequency_below_which_heat_is_carried_cm-1": {"50%": 31, "90%": 78}, "percent_of_heat_by_frequency_cm-1": {"0 to 20": 26, "20 to 40": 41, "40 to 60": 16, "60 to 80": 7, "80 to 100": 2, "100 to 120": 3, "over 120": 4}, "percent_of_heat_by_branch": {"1": 17, "2": 18, "3": 21, "4": 8, "5": 8, "6": 2, "7 to 36": 26}, "modes_that_carry_the_most_heat": [{"branch": 3, "at": "q = (1/15, 0, 0)", "equivalent_wavevectors": 2, "frequency_cm-1": 14, "speed_km_per_s": 2.8, "lifetime_ps": 97, "percent_of_heat": 3.8}, {"branch": 3, "at": "q = (1/15, 1/5, 1/5)", "equivalent_wavevectors": 8, "frequency_cm-1": 23, "speed_km_per_s": 2.6, "lifetime_ps": 16, "percent_of_heat": 1.6}, {"branch": 3, "at": "q = (0, 0, 1/5)", "equivalent_wavevectors": 2, "frequency_cm-1": 18, "speed_km_per_s": 2.9, "lifetime_ps": 29, "percent_of_heat": 1.4}, {"branch": 3, "at": "q = (1/15, 0, 1/5)", "equivalent_wavevectors": 4, "frequency_cm-1": 22, "speed_km_per_s": 2.7, "lifetime_ps": 22, "percent_of_heat": 1.4}, {"branch": 4, "at": "q = (2/15, 1/5, 1/5)", "equivalent_wavevectors": 8, "frequency_cm-1": 33, "speed_km_per_s": 2.3, "lifetime_ps": 21, "percent_of_heat": 1.3}, {"branch": 3, "at": "q = (0, 1/5, 1/5)", "equivalent_wavevectors": 4, "frequency_cm-1": 19, "speed_km_per_s": 2.8, "lifetime_ps": 19, "percent_of_heat": 1.3}, {"branch": 3, "at": "q = (1/15, 1/5, 0)", "equivalent_wavevectors": 4, "frequency_cm-1": 17, "speed_km_per_s": 2.7, "lifetime_ps": 23, "percent_of_heat": 1.3}, {"branch": 2, "at": "q = (1/15, 0, 1/5)", "equivalent_wavevectors": 4, "frequency_cm-1": 14, "speed_km_per_s": 1.8, "lifetime_ps": 44, "percent_of_heat": 1.2}], "heat_capacity_weighted_anharmonic_linewidth_percent_of_frequency": 2.1, "cubic_forces_at_classical_thermal_displacements_percent_of_harmonic": 22, "four_phonon_percent_of_heat_carrying_phonons_scattering": 13, "tunnelling_percent_of_conductivity": 7}, "structure": {"cell": {"a": 4.488, "b": 16.724, "c": 11.759}, "sites": [["Cs", "4c", 0, 0.2514, 0.25], ["Dy", "4a", 0, 0, 0], ["Cd", "4c", 0, 0.5412, 0.25], ["Te", "4c", 0, 0.9358, 0.25], ["Te", "8f", 0, 0.3753, 0.545]], "relaxed_in": "r²SCAN+rVV10", "starting_structure": "a calculated one from the Materials Project"}, "ground_state": {"method": "r²SCAN+rVV10", "program": "our DFT code", "energy_above_hull_meV_per_atom": 0, "magnetic_order_without_4f_moments": "none"}, "notes_on_the_results": {"notes": ["The conductivity would be 15% higher without four-phonon scattering, and 1% lower in the relaxation-time approximation.", "Our own correction for the longest sound waves, which phono3py's mesh samples poorly, gives 8% of the conductivity.", "The grains' walls are taken to scatter every phonon. The conductivity in grains includes 0.07 W/(m K) of tunnelling, which was calculated again with the walls' scattering added to the modes' widths. The values by axis within one grain include tunnelling.", "Tunnelling isn't calculated again for the mean values without four-phonon scattering and with one isotope of each element, but is held at 0.07 W/(m K).", "By the fitted force constants, the lowest optical mode at Γ is 30 cm⁻¹, with 42% of its kinetic energy on Te (32% on Te2), 31% on Dy and 27% on Cs; and the lowest mode of the waves that double the cell, at the zone-boundary point q = (1, 0, 0) ≡ (0, 1, 0), is 17 cm⁻¹, moving the atoms mostly along c, with 52% of its kinetic energy on Te (28% on Te2 and 24% on Te1), 31% on Dy and 15% on Cd. Under 40 cm⁻¹ the fit can be off by tens of cm⁻¹, and can hide a weak instability. A mode can be low because its atoms are heavy, so these shares needn't show which atom is held most loosely.", "A separate calculation of its harmonic spectrum, by frozen waves, found no imaginary mode at its own wavevectors.", "The remaining notes are on the crystal's structure and ground state.", "The ground state's band edges weren't searched for again with spin–orbit coupling, so its gap with that may be too wide."]}, "run_times": {"this_property": ["Drawing of randomly displaced supercells: 2 s on 4 vCPUs (AMD EPYC).", "Our DFT code, r²SCAN+rVV10 single point, 122 runs: from 13 s (36 atoms, 8 k-points) to 62 s (60 atoms, 2×2×2 k-mesh) on 16 vCPUs (AMD EPYC), summing to 55 min.", "Our DFT code, r²SCAN DFPT permittivity and Born charges with their ground state (12 atoms, 48 k-points, 256-point k-mesh for the field's response in a reduced basis): 7.1 min on 16 vCPUs (AMD EPYC).", "phono3py and FourPhonon, phonon Boltzmann transport with three-phonon scattering and randomly sampled four-phonon processes, after a fit of force constants to given forces (12 atoms, 750 three-phonon q-points): 6.6 min on 16 vCPUs (Intel Xeon).", "Together these used 18 vCPU-hours."]}}